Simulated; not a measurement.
{"formula": "HfRuSn", "space_group": "P-62m", "property": "orbital make-up of the electronic states", "method": {"name": "r²SCAN, with Löwdin's projections of the states", "program": "our DFT code", "known_error": "In our tests on 61 crystals, our DFT code and VASP agreed within 0.05 eV on a centre and 1 point on a share nine times in ten, but another choice of orbitals often changes a share by 10 to 60% of itself, and typically moves a centre by 0.1 eV, or by 0.3 for an early metal's d and 0.7 for a metal's p."}, "notes": ["Our DFT code projects the states on free atoms' orbitals, made orthogonal by Löwdin's method, and our own script averages over energy, so counts and shares are approximate.", "A shell's centre is the mean energy of the middle 80% of its filled states, over all its element's atoms, and its marks are the means around their 10% and 90% points. Its count includes its share of the bonds, so a formally empty shell has one too.", "Energies are from the Fermi level, and states are counted down to −12 eV, or −17 for Hf 5d, Sn 5s and Sn 5p. A shell may have gaps between its marks, so its centre is a mean and needn't be a level. Weight in a distant band can pull a mark far out, and the centre too.", "Densities of states are of both spins, and are converged to about 5%, except beside narrow peaks and in dips. Those at the Fermi level are averaged over about 0.1 eV, so beside a steep edge they take in its tail.", "The rest of the states lies in shells that aren't named, such as most elements' outer s, or in no orbital, as between the atoms. Most metals' empty p shells aren't projected on, so their neighbours' counts and shares take in part of that weight.", "These states are calculated without spin–orbit coupling, which would split Hf 5d and Sn 5p."], "values": {"filled_shells": {"Hf 5d": {"electrons_per_atom": 3.0, "centre_eV": -2.5, "lower_mark_eV": -6.1, "upper_mark_eV": -0.5}, "Ru 4d": {"electrons_per_atom": 7.5, "centre_eV": -2.33, "lower_mark_eV": -4.3, "upper_mark_eV": -1.0}, "Sn 5s": {"electrons_per_atom": 1.2, "centre_eV": -8.44, "lower_mark_eV": -10.0, "upper_mark_eV": -4.4}, "Sn 5p": {"electrons_per_atom": 2.8, "centre_eV": -3.57, "lower_mark_eV": -6.3, "upper_mark_eV": -0.9}}, "states_at_the_fermi_level_per_eV_per_atom": 0.3, "mean_states_per_eV_per_atom_in_ranges_from_the_fermi_level": {"−1.5 to 0 eV": 0.7, "−0.3 to 0 eV": 0.37, "0 to 0.3 eV": 0.45, "0 to 1.5 eV": 0.46}, "shares_at_the_fermi_level_percent": {"Ru 4d": 47, "Hf 5d": 27, "Sn 5p": 19, "Sn 5s": 1, "the rest": 7}, "states_at_the_fermi_level_per_eV_per_atom_of_its_element": {"Hf 5d": 0.24, "Ru 4d": 0.42, "Sn 5s": 0.009, "Sn 5p": 0.17}}, "structure": {"cell": {"a": 7.613, "c": 3.298}, "sites": [["Hf", "3f", 0.388, 0, 0], ["Ru", "1a", 0, 0, 0], ["Ru", "2d", "1/3", "2/3", 0.5], ["Sn", "3g", 0.7191, 0, 0.5]], "relaxed_in": "r²SCAN", "starting_structure": "a calculated one from the Alexandria database"}, "ground_state": {"method": "r²SCAN", "program": "our DFT code", "energy_above_hull_meV_per_atom": 35, "magnetic_order": "none"}, "notes_on_the_results": {"notes": ["Within 1.5 eV of the Fermi level the density of states, per eV and atom and averaged over about 0.1 eV, is highest (1.09) at the lower end of that range. Within 1.5 eV of the Fermi level it is lowest (0.12) at +0.80 eV."]}, "run_times": {"this_property": ["Our DFT code, r²SCAN single point with density of states (9 atoms, 396 k-points, 2,000-point k-mesh for the density of states): 69 s on 16 vCPUs (Intel Xeon)."]}}